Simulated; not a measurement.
{"formula": "BaMgAg3", "space_group": "P6_3/mmc", "property": "plasma frequency and Fermi velocity", "method": {"name": "r²SCAN", "program": "The DFT code and BoltzTraP2 26.3.1", "known_error": "In our tests on 28 metals, its plasma frequencies missed the measured ones by 13% in the median and were mostly too high, most of all in the magnets Fe and FeSn, at 1.7 and 2.6 times the measured."}, "notes": ["BoltzTraP2 interpolated the bands from 2926 irreducible k-points. The sums over the Fermi surface are at 300 K, without spin–orbit coupling. The plasma frequency is Drude's, unscreened. All electrons are taken to have one mean free path λ, which isn't calculated. Correlations that make electrons heavier are left out."], "structure": {"cell": {"a": 6.923, "c": 6.21}, "sites": [["Ba", "2c", "1/3", "2/3", 0.25], ["Mg", "2a", 0, 0, 0], ["Ag", "6h", 0.8022, 0.6044, 0.25]], "relaxed_in": "r²SCAN", "starting_structure": "a calculated one from the Alexandria database"}, "values": {"plasma_frequency_eV": 4.63, "rms_fermi_velocity_1e5_m_per_s": 6.8, "resistivity_times_mean_free_path_1e-16_ohm_m2": 16.7, "lowest_plasma_frequency_eV": 4.36, "highest_plasma_frequency_eV": 4.77, "resistivity_times_mean_free_path_along_best_axis_1e-16_ohm_m2": 15.4, "resistivity_times_mean_free_path_along_worst_axis_1e-16_ohm_m2": 20.0}, "ground_state": {"method": "r²SCAN", "program": "dft", "energy_above_hull_meV_per_atom": 103, "magnetic_order": "none"}, "notes_on_the_results": {"notes": ["The plasma frequency is 4.77 eV in the ab plane and 4.36 along c, with a root mean square of 4.63. On their own k-mesh, these sums have 0.46 states per eV and atom at the Fermi level.", "The resistivity times λ is 15.4 × 10⁻¹⁶ Ω m² in the ab plane and 20.0 along c, with a harmonic mean of 16.7."]}, "run_times": {"this_property": ["r²SCAN single point with band energies (10 atoms, 252 k-points, bands at 40 k-points): 25 s on 4 vCPUs (Intel Xeon).", "r²SCAN single point with band energies, 13 runs (10 atoms, 252 k-points): from 5 s (bands at 84 k-points) to 63 s (bands at 975 k-points) on 16 vCPUs, summing to 6.0 min.", "BoltzTraP2, band interpolation and Boltzmann transport, 6 runs (10 atoms, 4 bands): from 5 s (40 irreducible k-points) to 75 s (2,926 irreducible k-points) on 4 vCPUs (AMD EPYC), summing to 1.8 min.", "Together these used 1.7 vCPU-hours."]}}